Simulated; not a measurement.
{"formula": "Ba4LaZr3O12", "space_group": "Im-3m", "property": "magnetic ground state among collinear orders", "method": {"name": "r²SCAN", "program": "dft", "known_error": "On oxides and halides that come out as metals without a U in our tests, it told rightly whether a magnet has a net moment or is an antiferromagnet in 25 of 44, and gave moments to 32 of 38 that have no magnetic order. Its competing phases and elements may have used any of our builds. Put on one zero, their energies agreed within 0.13 meV per atom in nine of ten, but about one magnetic run in fifty ended in another state."}, "notes": ["The moments are spins alone, and a site's is that within a sphere whose radius is about 0.4 of its atom's shortest bond.", "A label such as O1 counts that element's sites, in the structure's order.", "Without a U, r²SCAN can turn an insulating oxide or halide with moments into a metal.", "r²SCAN can give a metal moments that are too large, or that the real one lacks, and can choose the wrong order."], "caution": "Some of these results are doubtful; see the notes after them.", "values": {"magnetic_order": "ferromagnetic", "kind_of_order_is_decided_in_this_method": false, "net_moment_μB_per_formula_unit": 1.0, "magnetisation_T": 0.037, "site_moments_μB": {"La": 0.06, "O1": 0.03, "O2": 0.13}, "spin_polarisation_at_fermi_level_percent": -92, "whole_band_gap_of_the_insulating_spin_eV": 4.16, "list_of_orders": [{"order": "parallel spins", "energy_meV_per_magnetic_atom": 0}, {"order": "no moments", "energy_meV_per_magnetic_atom": 4.5}]}, "structure": {"cell": {"a": 8.61}, "sites": [["Ba", "8c", 0.25, 0.25, 0.25], ["La", "2a", 0, 0, 0], ["Zr", "6b", 0, 0.5, 0.5], ["O", "12d", 0.25, 0, 0.5], ["O", "12e", 0.2651, 0, 0]], "relaxed_in": "r²SCAN", "starting_structure": "a calculated one from the Alexandria database"}, "ground_state": {"method": "r²SCAN", "program": "dft", "energy_above_hull_meV_per_atom": 102}, "notes_on_the_results": {"notes": ["By their coarse meshes of k-points, the list's energies can be several meV off.", "The polarisation is averaged over about 0.1 eV, and is negative since it favours the minority spin.", "The magnetic order is undecided, since a rougher run with opposed spins, which are slight within the atomic spheres, ended near or below parallel spins and wasn't followed up. The values are for the lowest of the other states.", "No state is clearly lower than this one, of those found from five collinear starts. The list's distances and energies, per magnetic atom, are from rougher runs with fewer k-points, on the structure relaxed from parallel spins. With the two compared states relaxed and with the full k-points, the best other state lies 7.2 meV per magnetic atom higher. One rougher run, whose opposed spins are slight within the atomic spheres, ended 0.2 meV per magnetic atom above parallel spins, and isn't counted among the other states. So parallel spins may lead by less or not at all. The atoms that count as magnetic here are half of the O.", "The ground state's Fermi level lies about 0.2 eV below a gap of about 3.8 eV, with 1 hole between them for every 20 atoms. A functional without exact exchange, or a high symmetry, can spread out a carrier that the real crystal traps. It is a half-metal, with its gap in the majority spin. The polarisation's average reaches an edge of that gap, so the polarisation isn't a half-metal's 100% in the other spin, and the crystal may only be near one."]}}